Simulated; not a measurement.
{"formula": "Hf3Co4P4", "space_group": "Immm", "property": "orbital make-up of the electronic states", "method": {"name": "r²SCAN, with Löwdin's projections of the states", "program": "our DFT code", "known_error": "In our tests on 61 crystals, our DFT code and VASP agreed within 0.05 eV on a centre and 1 point on a share nine times in ten, but another choice of orbitals often changes a share by 10 to 60% of itself, and typically moves a centre by 0.1 eV, or by 0.3 for an early metal's d and 0.7 for a metal's p."}, "notes": ["Our DFT code projects the states on free atoms' orbitals, made orthogonal by Löwdin's method, and our own script averages over energy, so counts and shares are approximate.", "A shell's centre is the mean energy of the middle 80% of its filled states, over all its element's atoms, and its marks are the means around their 10% and 90% points. Its count includes its share of the bonds, so a formally empty shell has one too.", "Energies are from the Fermi level, and states are counted down to −12 eV, or −17 for Hf 5d and P 3p. A shell may have gaps between its marks, so its centre is a mean and needn't be a level. Weight in a distant band can pull a mark far out, and the centre too.", "Densities of states are of both spins, and are converged to about 5%, except beside narrow peaks and in dips. Those at the Fermi level are averaged over about 0.1 eV, so beside a steep edge they take in its tail.", "The rest of the states lies in shells that aren't named, such as most elements' outer s, or in no orbital, as between the atoms. Most metals' empty p shells aren't projected on, so their neighbours' counts and shares take in part of that weight.", "These states are calculated without spin–orbit coupling, which would split Hf 5d.", "The remaining notes are on the crystal's structure and ground state.", "r²SCAN puts the magnetic metals Cr, Fe and Co too low in energy beside many of their compounds, so one that has been made can seem unstable, most of all where that element is among its competing phases."], "caution": "The crystal's structure or ground state is in some doubt; see the notes after the results.", "structure": {"cell": {"a": 3.691, "b": 6.385, "c": 12.139}, "sites": [["Hf", "2a", 0, 0, 0], ["Hf", "4j", 0.5, 0, 0.376], ["Co", "8l", 0, 0.2999, 0.3242], ["P", "4h", 0, 0.207, 0.5], ["P", "4i", 0, 0, 0.2163]], "relaxed_in": "r²SCAN", "starting_structure": "a calculated one from the Alexandria database"}, "values": {"filled_shells": {"Hf 5d": {"electrons_per_atom": 3.3, "centre_eV": -3.9, "lower_mark_eV": null, "upper_mark_eV": -0.9}, "Co 3d": {"electrons_per_atom": 8.0, "centre_eV": -2.3, "lower_mark_eV": -4.8, "upper_mark_eV": -0.8}, "P 3p": {"electrons_per_atom": 3.7, "centre_eV": -5.56, "lower_mark_eV": -7.6, "upper_mark_eV": -2.7}}, "states_at_the_fermi_level_per_eV_per_atom": 0.24, "mean_states_per_eV_per_atom_in_ranges_from_the_fermi_level": {"−1.5 to 0 eV": 0.72, "−0.3 to 0 eV": 0.41, "0 to 0.3 eV": 0.43, "0 to 1.5 eV": 0.5}, "shares_at_the_fermi_level_percent": {"Co 3d": 57, "Hf 5d": 26, "P 3p": 10, "the rest": 7}, "states_at_the_fermi_level_per_eV_per_atom_of_its_element": {"Hf 5d": 0.23, "Co 3d": 0.38, "P 3p": 0.067}}, "ground_state": {"method": "r²SCAN", "program": "our DFT code", "energy_above_hull_meV_per_atom": 71, "magnetic_order": "antiferromagnetic"}, "notes_on_the_results": {"notes": ["Part of Hf 5d lies far down, among the s bands, which pull its lower mark down to −9.9 eV, so that isn't given as a value.", "Within 1.5 eV of the Fermi level the density of states, per eV and atom and averaged over about 0.1 eV, is highest (1.35) at −1.45 eV. Within 1.5 eV of the Fermi level it is lowest (0.23) at −0.05 eV.", "The remaining notes are on the crystal's structure and ground state.", "DFT often gives a metal weak moments that the real one lacks, so this one's may not be real."]}, "run_times": {"this_property": ["Our DFT code, r²SCAN single point with density of states (22 atoms, 180 k-points, 1,188-point k-mesh for the density of states, spin-polarised): 4.3 min on 16 vCPUs (AMD EPYC)."]}}